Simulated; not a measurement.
{"formula": "Sr3Bi2Te2S4", "space_group": "R-3m", "property": "lattice thermal conductivity", "of": {"temperature_K": 300}, "method": {"name": "the phonons' Boltzmann equation with three-phonon, four-phonon and isotope scattering, and wave-like tunnelling between branches, on forces from r²SCAN+rVV10", "program": "The DFT code, phono3py 4.13 and FourPhonon 1.3, with our own scripts for the force constants", "known_error": "In our test of r²SCAN+rVV10 near 300 K on 14 crystals of layers or chains, and none of molecules, it was typically a factor of 1.4 from the measured value, and mostly too high."}, "notes": ["The crystal is taken as perfectly ordered, and any mixing of its elements on one kind of site, as in a solid solution, would usually lower the conductivity, and greatly if their masses differ widely.", "The conductivity is a mean over directions, for the perfect lattice as it is at 0 K, whether or not that survives to this temperature.", "The force constants were fitted to the forces in 92 randomly displaced supercells, with Born charges found by perturbation theory with r²SCAN.", "The strongest bonds set the cubic forces' share, which says little of a loosely held atom.", "The carriers' medians are weighted by the heat that each mode carries, and that of the free path needn't be the product of the other two. These medians follow whichever modes still carry the heat, so more scattering can raise them.", "Branches are counted from the lowest at each wavevector.", "The phonons' mesh has 729 wavevectors, and a listed mode's share of the heat is that of all its equivalent wavevectors together. The modes nearest Γ also stand for the longer waves that the mesh misses, so their shares, and those of the lowest frequencies, depend on the mesh.", "Tunnelling between branches is in the conductivity, and is left out of the shares of the heat and of the medians.", "An element's sites are numbered in the order in which the structure lists them.", "Wavevectors q are in the reciprocal axes of the conventional cell.", "The vibrations are calculated without spin–orbit coupling, which can shift them with such heavy atoms.", "The remaining notes are on the crystal's structure and ground state.", "The ground state's two gaps alone don't show whether spin–orbit coupling has inverted the bands.", "Without spin–orbit coupling, the gap in r²SCAN+rVV10 of a compound of Pb, Bi or Po can be far wider than the real one, as it is in PbTe and Bi₂Te₃.", "With spin–orbit coupling a gap in r²SCAN+rVV10 is usually too narrow, unless the bands are inverted, so it needn't be nearer the real one than the gap without."], "caution": "Some of these results are doubtful; see the notes after them.", "structure": {"cell": {"a": 4.261, "c": 61.865}, "sites": [["Sr", "3a", 0, 0, 0], ["Sr", "6c", 0, 0, 0.2773], ["Bi", "6c", 0, 0, 0.4458], ["Te", "6c", 0, 0, 0.1923], ["S", "6c", 0, 0, 0.0835], ["S", "6c", 0, 0, 0.3614]], "relaxed_in": "r²SCAN+rVV10", "starting_structure": "a calculated one, made by putting other elements into a structure from the Materials Project or the Crystallography Open Database and relaxing it with the learned potential PET-OMat"}, "values": {"conductivity_W_per_m_K": 2.3, "conductivity_by_axis_W_per_m_K": null, "isotopically_pure_conductivity_W_per_m_K": 2.4, "conductivity_in_100_nm_grains_W_per_m_K": 1.7, "frequency_below_which_heat_is_carried_in_100_nm_grains_cm-1": {"50%": 48, "90%": 121}, "percent_of_heat_by_the_lowest_three_branches_in_100_nm_grains": 32, "lattice_thermal_diffusivity_mm2_per_s": 1.7, "isochoric_heat_capacity_MJ_per_m3_K": 1.35, "heat_carriers": {"median_free_path_nm": 26, "median_speed_km_per_s": 1.6, "median_lifetime_ps": 18, "percent_of_heat_capacity_that_carries_half_the_heat": 1.7}, "frequency_below_which_heat_is_carried_cm-1": {"50%": 36, "90%": 110}, "percent_of_heat_by_frequency_cm-1": {"0 to 20": 12, "20 to 40": 44, "40 to 60": 17, "60 to 80": 9, "80 to 100": 5, "100 to 120": 4, "120 to 140": 2, "140 to 160": 3, "over 160": 3}, "percent_of_heat_by_branch": {"1": 18, "2": 8, "3": 14, "4": 8, "5": 9, "6": 16, "7 to 33": 26}, "modes_that_carry_the_most_heat": [{"branch": 3, "at": "q = (0, 0, 1/3)", "equivalent_wavevectors": 2, "frequency_cm-1": 5, "speed_km_per_s": 2.9, "lifetime_ps": 1800, "percent_of_heat": 5.8}, {"branch": 6, "at": "q = (1/9, 0, 1/3)", "equivalent_wavevectors": 6, "frequency_cm-1": 36, "speed_km_per_s": 2.8, "lifetime_ps": 34, "percent_of_heat": 3.0}, {"branch": 1, "at": "q = (0, 1/9, 2/3)", "equivalent_wavevectors": 6, "frequency_cm-1": 20, "speed_km_per_s": 2.2, "lifetime_ps": 49, "percent_of_heat": 2.3}, {"branch": 1, "at": "q = (0, 1/9, 1/3)", "equivalent_wavevectors": 6, "frequency_cm-1": 20, "speed_km_per_s": 2.3, "lifetime_ps": 36, "percent_of_heat": 2.3}, {"branch": 6, "at": "q = (1/9, 0, 0)", "equivalent_wavevectors": 6, "frequency_cm-1": 36, "speed_km_per_s": 2.8, "lifetime_ps": 25, "percent_of_heat": 2.3}, {"branch": 1, "at": "q = (0, 1/9, 1)", "equivalent_wavevectors": 6, "frequency_cm-1": 20, "speed_km_per_s": 2.0, "lifetime_ps": 62, "percent_of_heat": 2.1}, {"branch": 1, "at": "q = (1/9, 0, 0)", "equivalent_wavevectors": 6, "frequency_cm-1": 21, "speed_km_per_s": 2.4, "lifetime_ps": 27, "percent_of_heat": 1.9}, {"branch": 6, "at": "q = (1/9, 0, 2/3)", "equivalent_wavevectors": 6, "frequency_cm-1": 36, "speed_km_per_s": 2.2, "lifetime_ps": 36, "percent_of_heat": 1.7}], "heat_capacity_weighted_anharmonic_linewidth_percent_of_frequency": 1.7, "cubic_forces_at_classical_thermal_displacements_percent_of_harmonic": 20, "four_phonon_percent_of_heat_carrying_phonons_scattering": 10, "tunnelling_percent_of_conductivity": 7}, "ground_state": {"method": "r²SCAN+rVV10", "program": "dft", "energy_above_hull_meV_per_atom": 12, "magnetic_order": "none"}, "notes_on_the_results": {"notes": ["The values by direction aren't settled, since the mesh of phonons is too coarse for them.", "The conductivity would be 11% higher without four-phonon scattering, and 2% lower in the relaxation-time approximation.", "Our own correction for the longest sound waves, which phono3py's mesh samples poorly, has taken 13% off the conductivity.", "The grains' walls are taken to scatter every phonon. The conductivity in grains includes 0.13 W/(m K) of tunnelling, which was calculated again with the walls' scattering added to the modes' widths.", "Tunnelling isn't calculated again for the mean values without four-phonon scattering and with one isotope of each element, but is held at 0.15 W/(m K).", "By the fitted force constants, the lowest optical mode at Γ is 22 cm⁻¹, moving the atoms mostly perpendicular to c, with 66% of its kinetic energy on Bi and 28% on Te; and the lowest mode of the waves that double the cell, at q = (0, 0, 3/2), is 11 cm⁻¹, moving the atoms mostly perpendicular to c, with 40% of its kinetic energy on Bi, 26% on Sr (17% on Sr2), 21% on Te and 12% on S. Under 40 cm⁻¹ the fit can be off by tens of cm⁻¹, and can hide a weak instability. A mode can be low because its atoms are heavy, so these shares needn't show which atom is held most loosely.", "A separate calculation of its harmonic spectrum, by frozen waves, found no imaginary mode at its own wavevectors."]}, "run_times": {"this_property": ["Drawing of randomly displaced supercells: 1 s on 4 vCPUs (AMD EPYC).", "r²SCAN+rVV10 single point, 96 runs: from 7 s (44 atoms, 4 k-points) to 50 s (55 atoms, 24 k-points) on 16 vCPUs, summing to 22 min.", "r²SCAN DFPT permittivity and Born charges with their ground state (11 atoms, 100 k-points, further k-points of its own for the field's response): 41 s on 16 vCPUs (AMD EPYC).", "phono3py and FourPhonon, phonon Boltzmann transport with three-phonon scattering and randomly sampled four-phonon processes, after a fit of force constants to given forces (11 atoms, 729 three-phonon q-points): 3.6 min on 16 vCPUs (AMD EPYC).", "Together these used 6.9 vCPU-hours."]}}